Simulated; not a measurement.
{"formula": "AgV(SO4)2", "space_group": "R-3", "property": "dielectric response", "method": {"name": "r²SCAN+U (U = 1 eV on V) finite displacements for the vibrations and the Born charges, by forces and Berry phases, and HSE06 perturbation theory for the electronic permittivity, at 0 K, in its magnetic order", "program": "dft", "known_error": "In our tests of this method on magnetic insulators in which HSE06 gave a value, most of them with a U, the electronic permittivity was typically 5% from the measured one (12 crystals, whose mean errors reached 10%), and the static one typically 7% (15, many measured at room temperature, whose mean errors reached 21%)."}, "notes": ["Perturbation theory here doesn't take r²SCAN with spin, so the electronic permittivity is HSE06's, on the same structure.", "The indices and the reflectance, at normal incidence, hold well below the gap and above the vibrations, and the polarisability is by Clausius and Mossotti's relation. A single permittivity is a mean over directions, and the single index and the reflectance follow from the mean electronic permittivity. The principal indices are listed lowest first, and the birefringence is their spread.", "Tensors have x along a and y in the plane of a and b, and a Born tensor is that of the atom at its site's listed position, with a row for each direction of the field. An element's sites are numbered in the structure's order.", "The listed frequencies are harmonic, at Γ and transverse, with each degenerate set given once. Stability away from Γ wasn't calculated.", "The remaining notes are on the crystal's structure and ground state.", "In our tests on oxides, the gap in r²SCAN with a U missed measured ones by 0.5 eV on average, and was about as often too wide as too narrow.", "r²SCAN+U can choose the wrong magnetic order, or give one to a crystal that really has none."], "caution": "The crystal's structure or ground state is in some doubt; see the notes after the results.", "structure": {"cell": {"a": 4.747, "c": 21.765}, "sites": [["Ag", "3a", 0, 0, 0], ["V", "3b", 0, 0, 0.5], ["S", "6c", 0, 0, 0.2451], ["O", "6c", 0, 0, 0.3118], ["O", "18f", 0.0215, 0.305, 0.2216]], "relaxed_in": "r²SCAN+U (U = 1 eV on V)", "starting_structure": "a calculated one from the Alexandria database"}, "values": {"static_permittivity": 14.0, "electronic_permittivity": 3.14, "ionic_permittivity": 10.9, "refractive_index": 1.77, "principal_refractive_indices": [1.755, 1.781, 1.781], "birefringence": 0.027, "reflectance_below_the_gap": 0.078, "electronic_polarisability_Å3_per_formula_unit": 14.1, "static_permittivity_tensor": [[15.9, 0, 0], [0, 15.9, 0], [0, 0, 10.3]], "electronic_permittivity_tensor": [[3.17, 0, 0], [0, 3.17, 0], [0, 0, 3.08]], "born_charges_e": [{"site": "Ag", "mean": 1.51, "tensor": [[1.55, 0.01, 0], [-0.01, 1.55, 0], [0, 0, 1.43]]}, {"site": "V", "mean": 4.0, "tensor": [[4.16, -0.61, 0], [0.61, 4.16, 0], [0, 0, 3.68]]}, {"site": "S", "mean": 4.19, "tensor": [[4.27, 0.75, 0], [-0.75, 4.27, 0], [0, 0, 4.04]]}, {"site": "O1", "mean": -1.53, "tensor": [[-1.2, -0.1, 0], [0.1, -1.2, 0], [0, 0, -2.2]]}, {"site": "O2", "mean": -1.81, "tensor": [[-1.14, 0.15, 0], [0.39, -2.81, 1.01], [0, 0.8, -1.46]]}], "infrared_active_frequencies_cm-1": [39, 55, 121, 251, 304, 420, 460, 570, 647, 996, 1015, 1172], "permittivity_that_each_adds": [5.87, 1.79, 0.25, 0.1, 1.51, 0.22, 0.13, 0.11, 0.13, 0.05, 0.6, 0.15], "other_optical_frequencies_cm-1": [143, 187, 212, 347, 468, 588, 636, 991, 1016, 1258], "highest_polar_longitudinal_frequency_cm-1": 1267}, "ground_state": {"method": "r²SCAN+U", "program": "dft", "energy_above_hull_meV_per_atom": 7, "magnetic_order": "ferromagnetic", "kind_of_order_is_decided_in_this_method": false}, "notes_on_the_results": {"notes": ["Of the 10.9 that the ions add to the mean permittivity, 5.87 comes from the vibration at 39 cm⁻¹ (kinetic energy 68% Ag and 18% O), 1.79 from that at 55 cm⁻¹ (69% Ag and 19% O) and 1.51 from that at 304 cm⁻¹ (65% V and 32% O). The polar vibrations' mean frequency, weighted by what each adds and taken over inverse squares, is 49 cm⁻¹.", "The lowest optical vibration's kinetic energy is 68% Ag and 18% O, and the highest one's 56% O and 44% S.", "The structure's symmetry forbids piezoelectricity.", "For comparison, the crystal was relaxed again and calculated wholly in PBEsol, with a U of 2.4 eV on V. Its volume there is 0.2% larger. Its gap on the k-mesh is then 1.68 eV. That gives a mean electronic permittivity of 3.67 and no firm static one, with the lowest vibration at 26i cm⁻¹. That relaxation, and any run in PBEsol with phonons or Berry phases, count in this record's times, but not in its values.", "The remaining notes are on the crystal's structure and ground state.", "The crystal lies 7 meV per atom above another structure of this formula, one from the Materials Project in space group C2/m.", "The magnetic order is undecided, since the lowest states are too close to rank with confidence."]}, "run_times": {"this_property": ["r²SCAN+U finite-difference Γ-point phonons with their ground state (12 atoms, 108 k-points, spin-polarised): 3.3 min on 16 vCPUs (Intel Xeon).", "r²SCAN+U single point with Berry-phase polarisation (12 atoms, 6×6×6 k-mesh, spin-polarised): 18 s on 4 vCPUs (Intel Xeon).", "r²SCAN+U single point with Berry-phase polarisation, 12 runs (12 atoms, 6×6×6 k-mesh, spin-polarised): 12 to 54 s each on 16 vCPUs, summing to 5.5 min.", "HSE06 single point (12 atoms, 32 k-points, spin-polarised): 82 s on 16 vCPUs (Intel Xeon).", "HSE06 DFPT permittivity and Born charges with their ground state (12 atoms, 32 k-points, further k-points of its own for the field's response, spin-polarised): 5.6 min on 16 vCPUs (Intel Xeon).", "PBEsol+U single point, 4 runs (12 atoms, spin-polarised): from 6 s (32 k-points, light settings) to 8 s (81 k-points) on 4 vCPUs (AMD EPYC), summing to 28 s.", "PBEsol+U search for the lowest filling of the orbitals, 2 runs (12 atoms, 25 k-points, spin-polarised, light settings): 3 to 13 s each on 4 vCPUs (AMD EPYC).", "PBEsol+U relaxation (12 atoms, 81 k-points, spin-polarised, 8 steps): 20 s on 4 vCPUs (AMD EPYC).", "PBEsol+U relaxation (12 atoms, 256 k-points, spin-polarised, 2 steps): 9 s on 16 vCPUs (AMD EPYC).", "PBEsol+U single point with band energies (12 atoms, 256 k-points, bands at 68 k-points, spin-polarised): 11 s on 16 vCPUs (AMD EPYC).", "PBEsol+U single point with band energies (12 atoms, 256 k-points, bands at 12 k-points, spin-polarised): 16 s on 4 vCPUs (AMD EPYC).", "PBEsol+U DFPT Γ-point phonons, permittivity and Born charges with their ground state (12 atoms, 108 k-points, further k-points of its own for the field's response, spin-polarised): 43 s on 16 vCPUs (Intel Xeon).", "Together these used 4.6 vCPU-hours."]}}